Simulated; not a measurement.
{"title": "The residual resistivity of W2N (fcc metal with ordered N in half of its octahedral holes) with H on sites of N, 6.2 for each 100 of all its sites, which is 19% of its N sites", "composition, at.%": {"W": 66.7, "N": 27.1, "H": 6.2}, "the perfect crystal": "W2N (fcc metal with ordered N in half of its octahedral holes), I4_1/amd (141)", "series": ["The residual resistivity of W2N (fcc metal with ordered N in half of its octahedral holes) with H on sites of N", "The residual resistivity of W2N (fcc metal with ordered N in half of its octahedral holes) with defects, about 6 for each 100 of all the crystal's sites", "The residual resistivity of nitrides with H on sites of N, about 6 for each 100 of all the crystal's sites"], "method": "The Kubo–Greenwood formula, summed by our own script on the levels and velocities of plane-wave PAW DFT in VASP 6.6.1, in r²SCAN, PBEsol and LDA, all on structures that PBEsol relaxed at 520 eV on 2×2×2 k-points. Each method has one self-consistent run on each cell, on 8 other inequivalent k-points, at 400 eV, with a Gaussian smearing of 0.1 eV and the PBE PAW datasets H, N and W. The runs have no spin, and no moments were tried. A periodic cell conducts perfectly by itself, so each one's conductivity, as a mean over directions, was summed with an added scattering rate η of 0.1 to 0.5 eV (a Lorentzian's half width), and fitted to 1/(ρ + aη) + cη. The result is the cells' mean ρ, and the extrapolation is our own. The atoms are at rest, so it leaves out phonons, as well as grain boundaries, surfaces, spin–orbit coupling and localisation beyond the cell.", "structures found by": "Three supercells of different shapes each had 128 W and 64 N sites. In each, 12 random N atoms were replaced by H. Each cell was shaken and relaxed on the learned potential PET-MAD, and PBEsol then relaxed its atoms and its cell. The disorder is frozen in, and wasn't annealed. We didn't calculate whether the crystal would hold so much, or would hold it in this form, so a real film may instead have other defects, clusters or a second phase.", "our tests": "We compared about 680 of our results with about 3 defects for each 100 sites, in PBEsol, with the dilute limit by another method and program, which they needn't match exactly. In hosts with ample carriers, about 530 defects with no spin gave a median of 0.99 times that limit, with four fifths between 0.78 and 1.22 times, and all between 0.3 and 2.5. Another 70 weak scatterers, whose limit is under 5 µΩ·cm, gave 0.8 to 2.3 times, and 34 that were run with spin 0.2 to 1.9. In semimetals and other hosts with few carriers, 46 gave 0.1 to 3.3 times. That leaves out the cases that we call unresolved and ten whose guests lay in another place, and no larger amount was compared. The functionals share these errors, so their spread is no bound on them.", "lab check": "This method narrowly passed its lab check on crystals. r²SCAN (or PBEsol, for three with moments) was off by a factor of 1.32 on average, where our limit for passing is 1.35, against the measured residual resistivities of 21 crystals with 2 to 26% of vacancies or solutes. It gave 0.6 to 1.3 times the measured value, but 3.5 times for one nitride whose perfect crystal is unstable. It put in the right order all ten pairs that differ only in amount, and whose measured values differ by over 20%. None had interstitials or exchanged atoms, and none was of NiAl, TiN, Ru, Mo, Rh or Ir.", "doubts": ["Some of these results are doubtful; see the notes after them."], "results": {"r²SCAN": {"the residual resistivity, in µΩ·cm": 57.3, "the same from each cell alone, µΩ·cm": [66.1, 57.5, 48.4], "the same from η of 0.2 to 0.6 eV, µΩ·cm": 62.2, "the same for the perfect crystal, which should give zero, µΩ·cm": 2.6, "states at the Fermi level, per eV and atom": 0.42, "the perfect crystal's states there": 0.56}, "PBEsol": {"the residual resistivity, in µΩ·cm": 54.7, "the same from each cell alone, µΩ·cm": [64.0, 53.1, 47.0], "the same from η of 0.2 to 0.6 eV, µΩ·cm": 60.0, "the same for the perfect crystal, which should give zero, µΩ·cm": 2.8, "states at the Fermi level, per eV and atom": 0.44, "the perfect crystal's states there": 0.6}, "LDA": {"the residual resistivity, in µΩ·cm": 54.1, "the same from each cell alone, µΩ·cm": [63.6, 51.9, 46.8], "the same from η of 0.2 to 0.6 eV, µΩ·cm": 59.4, "the same for the perfect crystal, which should give zero, µΩ·cm": 2.8, "states at the Fermi level, per eV and atom": 0.44, "the perfect crystal's states there": 0.6}}, "the methods' range, as % of their mean": 6, "the resistivity over the number of defects for each 100 of all the sites, µΩ·cm": {"r²SCAN": 9.2, "PBEsol": 8.8, "LDA": 8.7}, "each element's rough share of the states at the Fermi level within the atoms' spheres, in r²SCAN, %": {"W": 95, "N": 5, "H": 0}, "the relaxed cells, in PBEsol": {"density, g/cm³": 17.9, "the perfect crystal's density, g/cm³": 17.8, "swelling over the perfect crystal with as many sites, % by volume (unsure by 0.5 points or more)": -1.3, "the largest principal strain of any cell against the perfect crystal, at equal volumes, % (unsure by up to 2 points)": 1.5, "rms move of the atoms from their sites, Å": 0.07, "shortest and typical distance from an atom of the first element to the nearest of the second, Å": {"H–H": [2.78, 3.93], "H–N": [2.86, 2.91], "H–W": [1.97, 1.99], "N–N": [2.76, 2.83], "N–W": [2.06, 2.1], "W–W": [2.63, 2.73]}}, "the first cell": {"vectors, Å": [[-6.3, -10.505, -3.987], [10.502, -6.308, -3.975], [2.11, -6.3, 11.936]], "atoms, Å": [["H", 2.16, -18.92, 3.93], ["H", 4.15, -16.89, 0.03], ["H", 6.3, -16.79, 5.98], ["H", -0.01, -12.64, -0.02], ["H", 2.1, -8.39, -2.0], ["H", 2.09, -12.6, 5.96], ["H", 0.0, -6.31, 1.99], ["H", 8.41, -12.59, 7.95], ["H", 10.51, -10.44, 4.04], ["H", 4.17, -18.89, 1.95], ["H", -2.07, -16.81, 5.94], ["H", 0.06, -16.79, -0.02], ["N", 2.07, -14.72, -3.98], ["N", 2.1, -12.57, -2.07], ["N", 2.13, -16.78, 6.01], ["N", 4.18, -14.73, 2.03], ["N", 6.28, -14.71, -3.97], ["N", 6.32, -12.62, -1.97], ["N", 6.3, -18.92, 3.98], ["N", -4.18, -12.61, 0.0], ["N", 6.31, -16.83, -2.04], ["N", -2.1, -10.52, -3.91], ["N", -2.04, -8.4, -2.0], ["N", -2.09, -14.7, 3.9], ["N", -2.14, -12.62, 5.96], ["N", 0.02, -10.47, 2.02], ["N", 2.09, -10.54, -3.96], ["N", 2.09, -14.75, 3.92], ["N", 4.15, -12.64, 0.03], ["N", 4.18, -10.51, 2.03], ["N", 6.3, -10.47, -3.91], ["N", 6.25, -8.42, -1.92], ["N", 6.3, -14.7, 3.92], ["N", 6.28, -12.64, 5.95], ["N", 8.4, -12.59, 0.06], ["N", 8.42, -10.51, 1.95], ["N", -2.13, -10.51, 3.94], ["N", 8.39, -14.7, 2.01], ["N", -0.01, -8.44, 0.01], ["N", 0.03, -12.61, 8.03], ["N", 0.0, -10.52, 9.96], ["N", 2.09, -10.51, 3.92], ["N", 2.11, -8.4, 5.97], ["N", 4.21, -8.39, 0.07], ["N", 4.16, -6.31, 1.94], ["N", 4.26, -12.61, 7.93], ["N", 2.1, -4.22, -2.02], ["N", 6.35, -10.48, 4.0], ["N", 6.32, -8.42, 5.96], ["N", 8.41, -8.39, 0.04], ["N", 2.1, -16.81, -2.1], ["N", 6.3, -4.2, -1.89], ["N", 0.02, -4.2, -0.08], ["N", -0.01, -2.11, 1.93], ["N", 0.01, -8.35, 7.98], ["N", 10.55, -12.59, 5.99], ["N", 2.13, -6.28, 4.02], ["N", 2.13, -4.21, 5.91], ["N", 4.23, -4.2, -0.02], ["N", -2.1, -12.59, -2.06], ["N", 4.27, -8.39, 7.88], ["N", 0.02, -14.7, 2.06], ["N", 10.46, -6.31, -3.96], ["N", 4.22, -14.68, -5.99], ["W", 2.09, -14.72, -1.85], ["W", 4.18, -14.7, -3.85], ["W", 4.2, -14.76, -0.08], ["W", 2.09, -14.76, 1.78], ["W", 2.11, -18.89, 5.95], ["W", 4.23, -18.89, 4.0], ["W", 2.13, -12.62, -4.17], ["W", 0.01, -12.6, -2.01], ["W", 4.21, -16.82, 2.03], ["W", 6.24, -16.83, 0.06], ["W", 6.33, -16.81, 3.98], ["W", 4.26, -16.81, 5.87], ["W", 6.26, -14.71, -1.85], ["W", -2.11, -8.39, 0.12], ["W", -2.07, -8.41, 3.85], ["W", 6.29, -14.72, 1.81], ["W", 4.22, -12.56, -5.86], ["W", -2.09, -12.57, 8.06], ["W", 6.29, -12.61, -4.09], ["W", 4.19, -12.62, -2.09], ["W", -4.24, -12.61, 2.13], ["W", -2.06, -12.61, 0.06], ["W", -2.12, -12.6, 3.85], ["W", 6.23, -18.92, 1.87], ["W", -2.09, -10.49, -1.8], ["W", 0.0, -10.47, -3.82], ["W", 0.01, -10.56, -0.08], ["W", -2.09, -10.54, 1.84], ["W", -2.09, -14.73, 6.02], ["W", 0.01, -14.72, 4.18], ["W", 0.02, -14.71, 7.8], ["W", -4.19, -8.39, -2.12], ["W", 0.01, -12.6, 1.98], ["W", 2.05, -12.62, 0.06], ["W", 2.09, -12.61, 3.97], ["W", 0.04, -12.61, 5.91], ["W", 2.1, -10.45, -1.86], ["W", 4.19, -10.51, -3.96], ["W", 4.19, -10.5, -0.09], ["W", 2.1, -10.55, 1.81], ["W", 2.12, -14.67, 6.03], ["W", 4.2, -14.71, 4.14], ["W", 2.1, -8.42, -3.98], ["W", 0.06, -8.4, -2.09], ["W", 4.22, -12.61, 2.14], ["W", 6.29, -12.61, 0.13], ["W", 6.3, -12.6, 3.84], ["W", 4.15, -12.63, 5.85], ["W", 6.29, -10.51, -1.81], ["W", 8.41, -10.53, -3.83], ["W", 8.39, -10.5, -0.17], ["W", 6.3, -10.52, 1.88], ["W", 6.32, -14.74, 6.04], ["W", 8.41, -14.75, 4.13], ["W", 6.29, -8.37, -4.04], ["W", 4.15, -8.4, -2.05], ["W", 8.41, -12.61, 2.18], ["W", 0.0, -6.3, 3.98], ["W", 10.51, -12.54, 3.89], ["W", 8.41, -12.62, 5.98], ["W", -2.09, -10.5, 6.07], ["W", 0.0, -10.5, 4.14], ["W", 0.0, -10.49, 7.83], ["W", 8.38, -16.82, 5.91], ["W", 0.0, -8.35, 2.1], ["W", 2.09, -8.39, 0.01], ["W", 2.07, -8.4, 3.87], ["W", 0.0, -8.4, 5.86], ["W", -2.13, -6.3, -1.8], ["W", 2.12, -12.61, 7.94], ["W", 0.01, -6.31, 0.0], ["W", 8.44, -12.61, -2.05], ["W", 2.1, -10.53, 6.03], ["W", 4.22, -10.52, 4.14], ["W", 4.22, -10.5, 7.81], ["W", 2.12, -10.48, 9.75], ["W", 4.23, -8.41, 2.18], ["W", 6.31, -8.42, 0.19], ["W", 6.31, -8.36, 3.88], ["W", 4.21, -8.37, 5.78], ["W", 2.1, -6.35, -1.9], ["W", 6.36, -12.61, 8.05], ["W", 4.16, -6.3, -0.18], ["W", 2.05, -6.3, 1.91], ["W", 6.39, -10.51, 6.12], ["W", 8.47, -10.5, 4.07], ["W", 8.43, -10.5, 7.94], ["W", 4.21, -4.2, -2.16], ["W", 8.45, -8.4, 2.16], ["W", 10.5, -8.41, 0.09], ["W", 4.2, -18.92, -0.03], ["W", 2.11, -18.88, 1.94], ["W", 6.3, -6.32, -1.98], ["W", 10.46, -12.62, 8.07], ["W", 8.41, -6.3, -0.22], ["W", 6.29, -6.31, 1.99], ["W", 10.5, -10.51, 6.02], ["W", -4.21, -14.7, 4.04], ["W", 6.34, -21.01, 3.83], ["W", 2.1, -14.71, -6.12], ["W", 0.01, -4.23, 2.03], ["W", 2.12, -4.22, 0.12], ["W", 2.08, -4.2, 3.79], ["W", 10.52, -10.52, 2.0], ["W", 10.49, -14.71, 6.11], ["W", 2.12, -8.38, 8.08], ["W", 0.03, -2.1, -0.18], ["W", 8.4, -8.39, -2.09], ["W", 2.1, -6.3, 6.14], ["W", 4.26, -6.29, 4.04], ["W", -2.09, -16.8, 3.96], ["W", 2.16, -6.29, 9.86], ["W", 4.22, -4.2, 2.11], ["W", 0.0, -14.7, -3.76], ["W", 0.01, -14.71, -0.05], ["W", -2.08, -14.7, 1.78], ["W", 4.21, -8.37, 9.99], ["W", 6.37, -8.39, 8.06], ["W", -2.12, -12.61, -4.18], ["W", -4.21, -12.62, -2.12], ["W", 0.02, -16.82, 1.99], ["W", 2.11, -16.82, 0.02], ["W", 2.13, -16.87, 3.89], ["W", 0.0, -16.81, 5.91], ["W", 4.21, -16.81, -5.84], ["W", -4.19, -10.5, -4.0], ["W", -4.2, -10.51, -0.17], ["W", 4.21, -16.81, -2.02]]}, "notes_on_the_results": {"doubts": ["In our other runs this crystal has imaginary harmonic phonons in PBEsol, though those hadn't converged with their meshes, and the perfect supercell's atoms moved little here. "]}, "run_times": ["relaxations with the learned potential PET-MAD, and not DFT, 4 runs (192 atoms): 22 to 33 s each on 4 vCPUs (Intel Xeon).", "PBEsol relaxation, in VASP, 4 runs (192 atoms): 1,619 to 3,053 s each on 32 vCPUs (AMD EPYC, Intel Xeon).", "r²SCAN single point with optical matrix elements, in VASP, 6 runs (192 atoms): 1,267 to 2,377 s each on 32 vCPUs (AMD EPYC).", "PBEsol single point with optical matrix elements, in VASP, 6 runs (192 atoms): 1,005 to 2,020 s each on 32 vCPUs (AMD EPYC, Intel Xeon).", "LDA single point with optical matrix elements, in VASP, 6 runs (192 atoms): 734 to 1,587 s each on 32 vCPUs (AMD EPYC, Intel Xeon)."]}